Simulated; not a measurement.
{"formula": "Zr4Co2N", "space_group": "Fd-3m", "property": "relaxed structure and formation energy", "method": {"name": "r²SCAN", "program": "dft", "known_error": "On magnetic metals in our tests, it missed measured formation enthalpies by 0.08 eV per atom and volumes by 2% on average. Its competing phases and elements may have used one too. Put on one zero, their energies agreed within 0.13 meV per atom in nine of ten, but about one magnetic run in fifty ended in another state."}, "notes": ["A learned potential took the relaxation's first steps, and DFT finished it. No distortion of lower symmetry was looked for, except any that an order of spins or orbitals brings, so the crystal may be unstable against one.", "The hull is built from a list of measured and predicted phases of these elements, in the same method. Most of those were relaxed by a learned potential and then loosely by DFT, which in a few left the potential's cell as it was.", "In our tests the cohesive energies of 22 transition metals missed by 0.4 eV per atom on average, and a compound carries its elements' errors in proportion.", "The states at the Fermi level are averaged over about 0.1 eV.", "A label such as Zr1 counts that element's sites, in the structure's order.", "Our list of phases has no other structure of this formula, so none was compared.", "r²SCAN can give a metal moments that are too large, or that the real one lacks, and can choose the wrong order."], "values": {"formation_energy_eV_per_atom": -0.723, "energy_above_hull_meV_per_atom": 55, "cohesive_energy_eV_per_atom": 6.01, "band_gap_eV": 0.0, "states_at_fermi_level_per_eV_per_atom": 0.52, "unenhanced_sommerfeld_coefficient_mJ_per_K2_per_mol_of_atoms": 1.23, "density_g_per_cm3": 7.33, "volume_Å3_per_atom": 16.08, "magnetic_order": "antiferromagnetic", "kind_of_order_is_decided_in_this_method": true, "net_moment_μB_per_formula_unit": 0.0, "dimensions_of_bonding": 3, "is_polar": false, "nearest_neighbours_Å": {"Zr–N": 2.27, "Zr–Co": 2.64}, "neighbours": {"Zr1": "6 Co at 2.64 Å and 6 Zr at 3.15 Å [icosahedron]", "Zr2": "2 N at 2.27 Å (142° apart), 4 Co (2 at 2.86 and 2 at 3.15 Å) and 10 Zr (2 at 3.15, 4 at 3.19 and 4 at 3.24 Å)", "Co": "9 Zr (3 at 2.64, 3 at 2.86 and 3 at 3.15 Å) and 3 Co at 2.91 Å", "N": "6 Zr at 2.27 Å [NZr₆ octahedron]"}, "lowest_mixture_of_other_formulas": [{"formula": "Zr3CoN", "space_group": "Cmcm", "share_of_atoms": 0.714, "formation_energy_eV_per_atom": -0.963, "structure_is_from": "Alexandria"}, {"formula": "ZrCo", "space_group": "Pm-3m", "share_of_atoms": 0.286, "formation_energy_eV_per_atom": -0.318, "structure_is_from": "the Materials Project"}], "energy_above_that_mixture_meV_per_atom": 55}, "structure": {"origin_choice": 2, "cell": {"a": 12.167}, "sites": [["Zr", "16c", 0, 0, 0], ["Zr", "48f", 0.4396, 0.125, 0.125], ["Co", "32e", 0.2096, 0.2096, 0.2096], ["N", "16d", 0.5, 0.5, 0.5]], "relaxed_in": "r²SCAN", "before_relaxation": {"source": "a calculated one from the Materials Project", "space_group": "Fd-3m", "origin_choice": 2, "cell": {"a": 12.199}, "sites": [["Zr", "16c", 0, 0, 0], ["Zr", "48f", 0.44, 0.125, 0.125], ["Co", "32e", 0.2127, 0.2127, 0.2127], ["N", "16d", 0.5, 0.5, 0.5]]}}, "notes_on_the_results": {"notes": ["The formation energy is relative to ω-Zr (lower in r²SCAN than its usual form), ferromagnetic fcc Co (lower in r²SCAN than its usual form) and N₂ molecules.", "The relaxed crystal is itself among the listed phases, one from the Materials Project, and the Materials Project or the COD lists a sample in its space group."]}, "run_times": {"relaxation_and_ground_state": ["The learned potential PET-OMat, first guess at the structure, which DFT may not use (28 atoms): 9 s on 4 vCPUs (AMD EPYC).", "r²SCAN single point, 2 runs (28 atoms): 16 s (5×5×5 k-mesh, light settings) and 33 s (3×3×3 k-mesh, spin-polarised) on 4 vCPUs (AMD EPYC).", "r²SCAN single point, 14 runs (spin-polarised): from 15 s (28 atoms, 5×5×5 k-mesh, light settings) to 1.7 min (56 atoms, 64 k-points, light settings) on 16 vCPUs (AMD EPYC), summing to 11 min.", "r²SCAN relaxation, 2 runs (28 atoms, 5×5×5 k-mesh, spin-polarised): 47 s (5 steps) and 60 s (7 steps) on 16 vCPUs (AMD EPYC).", "r²SCAN single point, with its SCF unconverged, 4 runs (spin-polarised, light settings): from 9.3 min (28 atoms, 5×5×5 k-mesh) to 14 min (56 atoms, 64 k-points) on 16 vCPUs (AMD EPYC), summing to 44 min.", "r²SCAN single point, 4 runs (spin-polarised, light settings): from 6.7 min (28 atoms, 5×5×5 k-mesh) to 16 min (56 atoms, 64 k-points) on 32 vCPUs (AMD EPYC), summing to 39 min.", "r²SCAN single point, 3 runs (28 atoms, 5×5×5 k-mesh, spin-polarised, light settings): 5.8 to 11 min each on 16 vCPUs (AMD EPYC), summing to 22 min.", "r²SCAN single point with band energies (28 atoms, 6×6×6 k-mesh, bands at 29 k-points, spin-polarised): 57 s on 16 vCPUs (AMD EPYC).", "Together these used 42 vCPU-hours."]}}